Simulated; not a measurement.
{"formula": "Cu2GeF6", "space_group": "P4_2/mnm", "property": "plasma frequency and Fermi velocity", "method": {"name": "r²SCAN", "program": "The DFT code and BoltzTraP2 26.3.1", "known_error": "In our tests on 28 metals, its plasma frequencies missed the measured ones by 13% in the median and were mostly too high, most of all in the magnets Fe and FeSn, at 1.7 and 2.6 times the measured."}, "notes": ["BoltzTraP2 interpolated the bands from 224 irreducible k-points. The sums over the Fermi surface are at 300 K, without spin–orbit coupling. The plasma frequency is Drude's, unscreened. All electrons are taken to have one mean free path λ, which isn't calculated. Correlations that make electrons heavier are left out.", "The remaining notes are on the crystal's structure and ground state.", "r²SCAN puts Cu's and Ag's filled d levels too high, so such a compound's gap is typically 1 to 2 eV too narrow, and can close."], "caution": "Some of these results are doubtful; see the notes after them.", "values": {"plasma_frequency_eV": 0.49, "rms_fermi_velocity_1e5_m_per_s": 1.45, "resistivity_times_mean_free_path_1e-16_ohm_m2": 484, "lowest_plasma_frequency_eV": 0.48, "highest_plasma_frequency_eV": 0.49, "resistivity_times_mean_free_path_along_best_axis_1e-16_ohm_m2": 480, "resistivity_times_mean_free_path_along_worst_axis_1e-16_ohm_m2": 493}, "structure": {"cell": {"a": 4.971, "c": 9.049}, "sites": [["Cu", "4e", 0, 0, 0.3527], ["Ge", "2a", 0, 0, 0], ["F", "4f", 0.2567, 0.2567, 0], ["F", "8j", 0.3194, 0.3194, 0.3558]], "relaxed_in": "r²SCAN", "starting_structure": "a calculated one from the Alexandria database"}, "ground_state": {"method": "r²SCAN", "program": "dft", "energy_above_hull_meV_per_atom": 151, "magnetic_order": "none"}, "notes_on_the_results": {"notes": ["The plasma frequency is 0.49 eV in the ab plane and 0.48 along c, with a root mean square of 0.49. On their own k-mesh, these sums have 0.053 states per eV and atom at the Fermi level.", "The resistivity times λ is 480 × 10⁻¹⁶ Ω m² in the ab plane and 493 along c, with a harmonic mean of 484.", "In this method it has few carriers, whose number rests on a slight overlap of the bands, so these figures are only rough."]}, "run_times": {"this_property": ["r²SCAN single point with band energies, 5 runs (18 atoms, 192 k-points): from 9 s (bands at 50 k-points) to 24 s (bands at 320 k-points) on 16 vCPUs (AMD EPYC), summing to 80 s.", "BoltzTraP2, band interpolation and Boltzmann transport, 3 runs (18 atoms, 11 bands): from 5 s (50 irreducible k-points) to 5 s (224 irreducible k-points) on 4 vCPUs (AMD EPYC), summing to 15 s.", "Together these used 22 vCPU-minutes."]}}